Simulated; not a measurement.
{"formula": "Fr2PbO3", "space_group": "Cmcm", "property": "spin–orbit splittings at the band edges", "method": {"name": "r²SCAN with spin–orbit coupling", "program": "dft", "known_error": "In our tests on 11 semiconductors with no atom heavier than tellurium, r²SCAN's split-off energies were typically 5% under the measured ones (in Carrier and Wei, arXiv:cond-mat/0403409), while its gaps are usually too narrow, and its spin splittings have had only one test against measurement (Sakano et al., arXiv:1205.3005)."}, "notes": ["The bands, and so the gap, were made self-consistent with spin–orbit coupling, with no atom moved.", "The crystal has an inversion, which with time reversal keeps every level twofold, so no band's spins are split.", "The remaining notes are on the crystal's structure and ground state.", "Nearly all the compounds of Fr from which the hull is built are copies of like elements' compounds, so a missing competing phase is likelier than usual.", "The gap in r²SCAN is typically 20 to 30% too narrow, by our tests."], "structure": {"cell": {"a": 11.652, "b": 7.987, "c": 6.129}, "sites": [["Fr", "8g", 0.1632, 0.148, 0.25], ["Pb", "4c", 0, 0.5873, 0.25], ["O", "4c", 0, 0.8433, 0.25], ["O", "8e", 0.3789, 0, 0]], "relaxed_in": "r²SCAN", "starting_structure": "a guess, made by putting other elements into another crystal's structure, with its cell estimated from like compounds, by learned potentials and a fit to DFT's volumes"}, "values": {"r²SCAN_gap_without_the_coupling_eV": 1.82, "r²SCAN_gap_with_the_coupling_eV": 1.82, "valence_top_at": "Γ", "conduction_bottom_at": "Γ", "valence_spin_splitting_meV": 0, "valence_spin_splitting_coefficient_α_eV_Å": 0, "conduction_spin_splitting_meV": 0, "conduction_spin_splitting_coefficient_α_eV_Å": 0}, "ground_state": {"method": "r²SCAN", "program": "dft", "energy_above_hull_meV_per_atom": 0, "magnetic_order": "none"}, "notes_on_the_results": {"notes": ["Without the coupling, neither edge is a threefold level that lies clear of the other bands, so no split-off energy is given."]}, "run_times": {"this_property": ["r²SCAN+SOC single point with band energies (12 atoms, 36 k-points, with a search for the band edges over many further k-points): 3.9 min on 16 vCPUs (Intel Xeon)."]}}